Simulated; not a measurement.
{"formula": "Pd6Au2Bi", "space_group": "C2/m", "property": "plasma frequency and Fermi velocity", "method": {"name": "r²SCAN", "program": "The DFT code and BoltzTraP2 26.3.1", "known_error": "In our tests on 28 metals, its plasma frequencies missed the measured ones by 13% in the median and were mostly too high, most of all in the magnets Fe and FeSn, at 1.7 and 2.6 times the measured."}, "notes": ["BoltzTraP2 interpolated the bands from 2896 irreducible k-points. The sums over the Fermi surface are at 300 K, without spin–orbit coupling. The plasma frequency is Drude's, unscreened. All electrons are taken to have one mean free path λ, which isn't calculated. Correlations that make electrons heavier are left out."], "structure": {"cell": {"a": 8.862, "b": 4.14, "c": 8.489, "beta": 106.48}, "sites": [["Pd", "4i", 0.0104, 0, 0.339], ["Pd", "4i", 0.3392, 0, 0.4462], ["Pd", "4i", 0.3415, 0, 0.1152], ["Au", "4i", 0.3143, 0, 0.7587], ["Bi", "2a", 0, 0, 0]], "relaxed_in": "r²SCAN", "starting_structure": "a calculated one from the Alexandria database"}, "values": {"plasma_frequency_eV": 3.52, "rms_fermi_velocity_1e5_m_per_s": 4.18, "resistivity_times_mean_free_path_1e-16_ohm_m2": 18.6, "lowest_plasma_frequency_eV": 3.23, "highest_plasma_frequency_eV": 3.9, "resistivity_times_mean_free_path_along_best_axis_1e-16_ohm_m2": 15.7, "resistivity_times_mean_free_path_along_worst_axis_1e-16_ohm_m2": 20.6}, "ground_state": {"method": "r²SCAN", "program": "dft", "energy_above_hull_meV_per_atom": 48, "magnetic_order": "none"}, "notes_on_the_results": {"notes": ["The plasma frequency is 3.90 eV at 8° from [10−1], 3.39 at 11° from [101] and 3.23 along b, with a root mean square of 3.52. On their own k-mesh, these sums have 0.45 states per eV and atom at the Fermi level.", "The resistivity times λ is 15.7 × 10⁻¹⁶ Ω m² at 19° from a, 20.3 at 19° from the normal to the ab plane and 20.6 along b, with a harmonic mean of 18.6."]}, "run_times": {"this_property": ["r²SCAN single point with band energies, 9 runs (9 atoms, 300 k-points): from 13 s (bands at 404 k-points) to 28 s (bands at 965 k-points) on 16 vCPUs (AMD EPYC), summing to 3.0 min.", "BoltzTraP2, band interpolation and Boltzmann transport, 4 runs (9 atoms, 7 bands): from 7 s (163 irreducible k-points) to 63 s (2,896 irreducible k-points) on 4 vCPUs (AMD EPYC), summing to 90 s.", "Together these used 53 vCPU-minutes."]}}